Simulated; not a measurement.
{"formula": "Cu2PO4", "space_group": "P-1", "property": "phonon spectrum", "method": {"name": "harmonic phonons by finite displacements in r²SCAN", "program": "The DFT code for the forces and phonopy 4.13 for the interpolation, with our own scripts for the force constants and sums", "known_error": "In our tests on crystals that r²SCAN makes magnetic metals, the highest optical frequency at Γ, without any longitudinal shift, was typically 4% from the measured one and at worst 19% (12 crystals), but it gave a stable ferromagnet (hcp Co) a large imaginary mode in two programs."}, "notes": ["The force constants are from frozen waves at 8 distinct wavevectors, on a superlattice that is at least 11 Å across. The softest waves were calculated again with more k-points.", "The electrons are smeared by 0.15 eV, which weakens any anomaly that comes from the Fermi surface.", "The sums over the modes are given whether or not the crystal survives to each temperature, and leave out anharmonicity, thermal expansion, the electrons' part and the spins' part.", "The forces are those of its calculated ferrimagnetic order at 0 K.", "The k-points can move a metal's low modes far: in our tests a denser mesh raised one by half in one metal, and made a large imaginary one real in another.", "The spectrum is that of this magnetic state, and weak moments that the real metal lacks could hide an instability.", "An instability that the Fermi surface causes between the calculated wavevectors could be missed, as could a weak one to a uniform strain.", "The Debye temperature is that of a Debye spectrum with the same mean frequency, and can lie far from the usual one, which rests on the sound waves.", "Wavevectors q are in the reciprocal axes of the conventional cell.", "The remaining notes are on the crystal's structure and ground state.", "r²SCAN binds monovalent Cu in oxides too weakly against divalent Cu and the metal, by about 0.1 eV for each Cu atom in our test against measurement. So it makes Cu₂O unstable against CuO and Cu, though the real one is stable.", "Without a U, r²SCAN can turn an insulating oxide or halide with moments into a metal.", "r²SCAN can give a metal moments that are too large, or that the real one lacks, and can choose the wrong order."], "caution": "Some of these results are doubtful; see the notes after them.", "structure": {"cell": {"a": 5.999, "b": 6.2, "c": 9.27, "alpha": 74.13, "beta": 84.31, "gamma": 79.59}, "sites": [["Cu", "2i", 0.026, 0.1162, 0.2286], ["Cu", "2i", 0.192, 0.3272, 0.4709], ["Cu", "2i", 0.4356, 0.1856, 0.8485], ["Cu", "2i", 0.4515, 0.6164, 0.8666], ["P", "2i", 0.1209, 0.6989, 0.1164], ["P", "2i", 0.2901, 0.805, 0.5019], ["O", "2i", 0.1245, 0.2561, 0.8305], ["O", "2i", 0.1337, 0.6453, 0.4783], ["O", "2i", 0.151, 0.7132, 0.9452], ["O", "2i", 0.1947, 0.0495, 0.4091], ["O", "2i", 0.2416, 0.4608, 0.1996], ["O", "2i", 0.245, 0.885, 0.1451], ["O", "2i", 0.2783, 0.8024, 0.6685], ["O", "2i", 0.4731, 0.2619, 0.5614]], "relaxed_in": "r²SCAN", "starting_structure": "a calculated one from the Materials Project"}, "values": {"has_imaginary_modes": false, "highest_frequency_cm-1": 1159, "optical_frequencies_at_gamma_cm-1": [53, 60, 63, 69, 69, 79, 85, 86, 89, 89, 96, 103, 121, 125, 135, 139, 146, 152, 162, 166, 173, 174, 182, 185, 191, 195, 196, 206, 210, 226, 227, 240, 246, 257, 260, 276, 287, 296, 302, 347, 370, 381, 384, 412, 413, 439, 439, 450, 451, 480, 501, 505, 519, 542, 548, 552, 555, 569, 587, 592, 599, 610, 624, 627, 628, 903, 909, 936, 938, 947, 949, 955, 968, 971, 991, 1008, 1017, 1101, 1102, 1144, 1154], "frequencies_at_zone_boundary_cm-1": {"q = (0, 0, 1/2)": [34, 40, 44, 47, 55, 60, 64, 69, 81, 84, 85, 91, 96, 100, 102, 127, 131, 136, 142, 145, 150, 153, 162, 170, 175, 181, 184, 190, 193, 198, 208, 216, 225, 227, 228, 248, 251, 275, 275, 286, 295, 301, 346, 370, 380, 387, 411, 414, 437, 440, 449, 451, 489, 502, 503, 510, 543, 544, 554, 556, 571, 587, 595, 599, 610, 619, 626, 629, 903, 909, 936, 940, 948, 954, 955, 968, 974, 992, 1000, 1016, 1102, 1102, 1145, 1153], "q = (0, 1/2, 0)": [38, 40, 54, 56, 63, 72, 77, 83, 85, 88, 96, 100, 101, 104, 108, 119, 122, 141, 147, 149, 155, 158, 160, 165, 184, 186, 187, 199, 202, 209, 212, 221, 224, 233, 248, 249, 255, 260, 275, 287, 292, 294, 335, 344, 362, 374, 412, 414, 432, 436, 436, 452, 484, 505, 513, 516, 544, 551, 552, 557, 573, 577, 604, 607, 614, 621, 626, 631, 905, 908, 935, 943, 948, 948, 960, 971, 975, 985, 1009, 1016, 1100, 1104, 1148, 1148], "q = (0, 1/2, 1/2)": [38, 46, 54, 56, 62, 67, 74, 81, 86, 88, 96, 97, 101, 112, 116, 122, 131, 137, 138, 144, 155, 156, 166, 173, 181, 184, 192, 197, 204, 208, 215, 221, 227, 238, 240, 248, 257, 262, 264, 281, 294, 296, 337, 337, 362, 374, 412, 412, 431, 436, 439, 450, 498, 503, 507, 513, 541, 550, 556, 556, 572, 577, 605, 612, 613, 616, 625, 631, 905, 907, 934, 946, 948, 955, 959, 968, 971, 991, 1004, 1013, 1100, 1104, 1147, 1148], "q = (1/2, 0, 0)": [40, 46, 56, 59, 63, 70, 73, 82, 86, 90, 100, 100, 106, 116, 120, 131, 131, 135, 150, 152, 153, 163, 164, 173, 176, 190, 190, 200, 216, 217, 233, 240, 242, 243, 251, 260, 265, 270, 273, 292, 299, 302, 327, 345, 362, 374, 375, 395, 412, 414, 424, 430, 489, 505, 508, 516, 545, 546, 546, 551, 569, 577, 590, 603, 627, 631, 641, 644, 908, 911, 934, 938, 947, 948, 964, 968, 970, 987, 1004, 1022, 1099, 1108, 1149, 1159], "q = (1/2, 0, 1/2)": [42, 52, 61, 64, 69, 72, 75, 76, 87, 90, 93, 101, 105, 112, 112, 132, 135, 139, 143, 152, 157, 158, 172, 174, 179, 187, 196, 203, 205, 225, 228, 235, 240, 246, 250, 261, 265, 275, 280, 283, 299, 301, 323, 344, 362, 374, 378, 392, 411, 413, 426, 431, 500, 507, 507, 509, 540, 546, 546, 553, 568, 578, 589, 606, 628, 630, 639, 644, 908, 911, 936, 939, 951, 951, 962, 968, 973, 988, 1001, 1015, 1099, 1108, 1149, 1158], "q = (1/2, 1/2, 1/2)": [44, 48, 56, 67, 71, 72, 78, 80, 93, 99, 100, 103, 108, 115, 134, 137, 141, 144, 149, 153, 159, 167, 169, 177, 186, 190, 194, 204, 213, 223, 224, 230, 240, 253, 258, 259, 264, 276, 285, 286, 290, 303, 325, 329, 343, 360, 379, 387, 389, 420, 428, 436, 503, 507, 510, 511, 534, 542, 546, 546, 570, 586, 605, 610, 626, 635, 640, 644, 904, 914, 940, 942, 949, 951, 956, 967, 970, 988, 1010, 1017, 1103, 1110, 1149, 1158], "q = (1/2, 1/2, 0)": [45, 48, 59, 61, 67, 72, 73, 83, 88, 97, 98, 103, 114, 123, 128, 135, 139, 145, 146, 160, 162, 172, 175, 175, 182, 185, 199, 204, 211, 216, 225, 227, 244, 245, 256, 264, 269, 277, 284, 291, 292, 299, 323, 328, 342, 358, 382, 386, 390, 421, 425, 439, 492, 511, 512, 515, 533, 543, 546, 546, 570, 584, 607, 609, 622, 636, 643, 645, 904, 914, 939, 941, 947, 948, 954, 969, 974, 985, 1008, 1022, 1103, 1110, 1151, 1156]}, "dispersion_cm-1": {"(ζ, 0, 0)": {"ζ = 0": [0, 0, 0, 53, 60, 63, 69, 69, 79, 85, 86, 89, 89, 96, 103, 121, 125, 135, 139, 146, 152, 162, 166, 173, 174, 182, 185, 191, 195, 196, 206, 210, 226, 227, 240, 246, 257, 260, 276, 287, 296, 302, 347, 370, 381, 384, 412, 413, 439, 439, 450, 451, 480, 501, 505, 519, 542, 548, 552, 555, 569, 587, 592, 599, 610, 624, 627, 628, 903, 909, 936, 938, 947, 949, 955, 968, 971, 991, 1008, 1017, 1101, 1102, 1144, 1154], "ζ = 1/4*": [31, 39, 54, 57, 61, 70, 77, 82, 85, 87, 91, 98, 103, 113, 114, 127, 129, 135, 144, 150, 155, 159, 163, 165, 176, 180, 184, 191, 205, 210, 212, 223, 224, 238, 240, 251, 260, 262, 277, 289, 301, 302, 343, 359, 377, 387, 394, 402, 424, 429, 434, 436, 484, 505, 506, 517, 542, 546, 550, 554, 568, 582, 592, 601, 618, 628, 635, 637, 905, 910, 935, 938, 947, 948, 959, 968, 971, 990, 1005, 1020, 1100, 1105, 1147, 1156], "ζ = 1/2": [40, 46, 56, 59, 63, 70, 73, 82, 86, 90, 100, 100, 106, 116, 120, 131, 131, 135, 150, 152, 153, 163, 164, 173, 176, 190, 190, 200, 216, 217, 233, 240, 242, 243, 251, 260, 265, 270, 273, 292, 299, 302, 327, 345, 362, 374, 375, 395, 412, 414, 424, 430, 489, 505, 508, 516, 545, 546, 546, 551, 569, 577, 590, 603, 627, 631, 641, 644, 908, 911, 934, 938, 947, 948, 964, 968, 970, 987, 1004, 1022, 1099, 1108, 1149, 1159]}, "(0, ζ, 0)": {"ζ = 0": [0, 0, 0, 53, 60, 63, 69, 69, 79, 85, 86, 89, 89, 96, 103, 121, 125, 135, 139, 146, 152, 162, 166, 173, 174, 182, 185, 191, 195, 196, 206, 210, 226, 227, 240, 246, 257, 260, 276, 287, 296, 302, 347, 370, 381, 384, 412, 413, 439, 439, 450, 451, 480, 501, 505, 519, 542, 548, 552, 555, 569, 587, 592, 599, 610, 624, 627, 628, 903, 909, 936, 938, 947, 949, 955, 968, 971, 991, 1008, 1017, 1101, 1102, 1144, 1154], "ζ = 1/4*": [30, 37, 47, 57, 59, 65, 71, 79, 80, 84, 89, 95, 99, 106, 108, 120, 128, 138, 141, 149, 151, 157, 163, 170, 173, 181, 189, 192, 194, 200, 208, 218, 228, 234, 237, 249, 253, 262, 281, 285, 294, 301, 345, 358, 370, 378, 412, 413, 433, 437, 442, 452, 483, 504, 507, 518, 543, 550, 553, 555, 569, 584, 600, 602, 612, 623, 625, 630, 903, 909, 935, 941, 947, 950, 957, 968, 974, 988, 1008, 1017, 1100, 1103, 1145, 1152], "ζ = 1/2": [38, 40, 54, 56, 63, 72, 77, 83, 85, 88, 96, 100, 101, 104, 108, 119, 122, 141, 147, 149, 155, 158, 160, 165, 184, 186, 187, 199, 202, 209, 212, 221, 224, 233, 248, 249, 255, 260, 275, 287, 292, 294, 335, 344, 362, 374, 412, 414, 432, 436, 436, 452, 484, 505, 513, 516, 544, 551, 552, 557, 573, 577, 604, 607, 614, 621, 626, 631, 905, 908, 935, 943, 948, 948, 960, 971, 975, 985, 1009, 1016, 1100, 1104, 1148, 1148]}, "(0, 0, ζ)": {"ζ = 0": [0, 0, 0, 53, 60, 63, 69, 69, 79, 85, 86, 89, 89, 96, 103, 121, 125, 135, 139, 146, 152, 162, 166, 173, 174, 182, 185, 191, 195, 196, 206, 210, 226, 227, 240, 246, 257, 260, 276, 287, 296, 302, 347, 370, 381, 384, 412, 413, 439, 439, 450, 451, 480, 501, 505, 519, 542, 548, 552, 555, 569, 587, 592, 599, 610, 624, 627, 628, 903, 909, 936, 938, 947, 949, 955, 968, 971, 991, 1008, 1017, 1101, 1102, 1144, 1154], "ζ = 1/4*": [18, 25, 45, 51, 54, 61, 68, 70, 74, 83, 87, 90, 94, 98, 103, 124, 127, 134, 141, 146, 149, 160, 166, 170, 175, 179, 185, 192, 193, 200, 204, 217, 221, 227, 234, 247, 257, 265, 276, 286, 297, 301, 346, 370, 380, 386, 411, 414, 438, 440, 450, 451, 484, 501, 504, 515, 542, 546, 554, 555, 570, 587, 593, 599, 610, 621, 626, 629, 903, 909, 936, 939, 949, 949, 956, 968, 972, 991, 1005, 1016, 1101, 1102, 1145, 1153], "ζ = 1/2": [34, 40, 44, 47, 55, 60, 64, 69, 81, 84, 85, 91, 96, 100, 102, 127, 131, 136, 142, 145, 150, 153, 162, 170, 175, 181, 184, 190, 193, 198, 208, 216, 225, 227, 228, 248, 251, 275, 275, 286, 295, 301, 346, 370, 380, 387, 411, 414, 437, 440, 449, 451, 489, 502, 503, 510, 543, 544, 554, 556, 571, 587, 595, 599, 610, 619, 626, 629, 903, 909, 936, 940, 948, 954, 955, 968, 974, 992, 1000, 1016, 1102, 1102, 1145, 1153]}}, "density_of_states": {"bin_width_cm-1": 100, "percent_of_modes": [14, 20, 16, 7, 7, 12, 6, 0, 0, 12, 3, 4]}, "mean_frequency_cm-1": 426, "mean_frequency_by_element_cm-1": {"Cu": 167, "P": 622, "O": 508}, "debye_temperature_of_the_mean_frequency_K": 818, "widest_gap_cm-1": 258, "branch_groups": [{"branches": 42, "range_cm-1": [0, 307], "kinetic_energy_percent": {"Cu": 52, "O": 41}}, {"branches": 10, "range_cm-1": [322, 452], "kinetic_energy_percent": {"O": 72, "Cu": 16, "P": 13}}, {"branches": 4, "range_cm-1": [480, 519], "kinetic_energy_percent": {"O": 82, "P": 15}}, {"branches": 4, "range_cm-1": [533, 557], "kinetic_energy_percent": {"O": 73, "P": 23}}, {"branches": 8, "range_cm-1": [565, 645], "kinetic_energy_percent": {"O": 77, "P": 18}}, {"branches": 2, "range_cm-1": [903, 914], "kinetic_energy_percent": {"O": 76, "P": 23}}, {"branches": 7, "range_cm-1": [934, 975], "kinetic_energy_percent": {"O": 72, "P": 28}}, {"branches": 1, "range_cm-1": [984, 992], "kinetic_energy_percent": {"O": 82, "P": 18}}, {"branches": 2, "range_cm-1": [1000, 1022], "kinetic_energy_percent": {"O": 64, "P": 36}}, {"branches": 2, "range_cm-1": [1099, 1110], "kinetic_energy_percent": {"O": 63, "P": 37}}, {"branches": 2, "range_cm-1": [1144, 1159], "kinetic_energy_percent": {"O": 67, "P": 33}}], "zero_point_energy_meV_per_atom": 79.3, "vibrational_free_energy_meV_per_atom": {"50 K": 79, "100 K": 77, "200 K": 66, "298 K": 48, "600 K": -40, "1000 K": -209}, "vibrational_entropy_J_per_K_mol_atoms": {"50 K": 2.2, "100 K": 6.4, "200 K": 14.2, "298 K": 20.6, "600 K": 34.6, "1000 K": 46.3}, "isochoric_heat_capacity_J_per_K_mol_atoms": {"50 K": 4.0, "100 K": 8.5, "200 K": 14.1, "298 K": 17.5, "600 K": 22.1, "1000 K": 23.8}, "isochoric_specific_heat_at_298_K_J_per_g_K": 0.552, "mean_on_site_force_constant_N_per_m": {"Cu": 160, "P": 928, "O": 336}, "rms_displacement_along_one_axis_at_298_K_Å": null, "rms_displacement_along_one_axis_at_0_K_Å": null, "rms_displacement_by_axis_at_298_K_Å": null}, "ground_state": {"method": "r²SCAN", "program": "dft", "energy_above_hull_meV_per_atom": 24, "magnetic_order": "ferrimagnetic", "kind_of_order_is_decided_in_this_method": false}, "notes_on_the_results": {"notes": ["The zone's boundary is listed only where a wave doubles the cell. The softest mode there has 52% of its kinetic energy on Cu, 33% on O and 15% on P.", "Every element moves unusually far, at least in one direction, so the interpolation may have made a sound branch too soft. So the displacements are unsettled and may be far off, and the sums at 50 to 200 K are less sure than the rest.", "It's calculated as a metal, without LO–TO splitting, so if the real crystal has a gap, the top of each band of modes may be too low.", "The dispersion's lines are in the reciprocal axes of the conventional cell, and run from Γ up to the wave that doubles the primitive cell. A point with * is interpolated, which is least sure for the lowest branches, and can make a real mode imaginary. Here the interpolation may well make the lowest modes too soft.", "The remaining notes are on the crystal's structure and ground state.", "The ground state's Fermi level lies about 0.8 eV below a gap of about 0.9 eV, with 4 holes between them for every 28 atoms."]}, "run_times": {"this_property": ["r²SCAN single point, 548 runs (spin-polarised): from 61 s (28 atoms, 144 k-points) to 9.8 min (56 atoms, 192 k-points) on 16 vCPUs, summing to 37 h.", "phonopy, phonon spectrum and thermal properties from given force constants (28 atoms): 4 s on 4 vCPUs (AMD EPYC).", "phonopy, phonon density of states from given force constants (28 atoms): 3 s on 4 vCPUs (AMD EPYC).", "phonopy, phonon dispersion from given force constants (28 atoms): 2 s on 4 vCPUs (AMD EPYC).", "Together these used 590 vCPU-hours."]}}